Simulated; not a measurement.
{"formula": "Mg30CoFeO32", "space_group": "P4/mmm", "property": "Bader charges", "method": {"name": "r²SCAN+U (U = 2.3 eV on Co and 2.5 eV on Fe), with Bader's analysis of the density", "program": "our DFT code", "known_error": "In our tests on over 100 crystals, our DFT code's and VASP's mean charges of an element differed by 0.01 e in the median, and by about 0.3 e at most, in perchlorates, where our DFT code's match a calculation with all the electrons."}, "notes": ["Sites are numbered by element in the order of the structure's list, and are given only where an element's atoms differ by 0.05 e or more.", "A Bader charge is not an oxidation state: in a salt it's usually smaller, and in an alloy it also counts how the atoms share the space.", "Our own script averages the atoms' charges, and gives any maximum of the density on a bond between two like atoms of a non-metal or metalloid to those atoms.", "The remaining notes are on the crystal's structure and ground state.", "In our tests on oxides, the gap in r²SCAN with a U missed measured ones by 0.5 eV on average, and was about as often too wide as too narrow.", "r²SCAN+U can choose the wrong magnetic order, or give one to a crystal that really has none."], "caution": "The crystal's structure or ground state is in some doubt; see the notes after the results.", "structure": {"cell": {"a": 8.419, "c": 8.431}, "sites": [["Mg", "1a", 0, 0, 0], ["Mg", "1c", 0.5, 0.5, 0], ["Mg", "2e", 0, 0.5, 0.5], ["Mg", "2f", 0, 0.5, 0], ["Mg", "4j", 0.25, 0.25, 0], ["Mg", "4k", 0.2493, 0.2493, 0.5], ["Mg", "8s", 0.25, 0, 0.25], ["Mg", "8t", 0.25, 0.5, 0.2495], ["Co", "1b", 0, 0, 0.5], ["Fe", "1d", 0.5, 0.5, 0.5], ["O", "2g", 0, 0, 0.2471], ["O", "2h", 0.5, 0.5, 0.2434], ["O", "4i", 0, 0.5, 0.2497], ["O", "4l", 0.25, 0, 0], ["O", "4m", 0.2526, 0, 0.5], ["O", "4n", 0.2491, 0.5, 0], ["O", "4o", 0.2466, 0.5, 0.5], ["O", "8r", 0.2499, 0.2499, 0.2505]], "relaxed_in": "r²SCAN+U (U = 2.3 eV on Co and 2.5 eV on Fe)", "starting_structure": "a calculated one from the Materials Project"}, "values": {"mean_charges_e": {"Mg": 1.74, "Co": 1.32, "Fe": 1.39, "O": -1.72}, "charges_of_unlike_sites_e": {"O1": -1.68, "O2": -1.69, "O3": -1.74, "O4": -1.74, "O5": -1.68, "O6": -1.74, "O7": -1.69, "O8": -1.74}, "mean_basin_volumes_Å3": {"Mg": 4.5, "Co": 8.9, "Fe": 9.0, "O": 13.9}}, "ground_state": {"method": "r²SCAN+U", "program": "our DFT code", "energy_above_hull_meV_per_atom": 6, "magnetic_order": "ferrimagnetic", "kind_of_order_is_decided_in_this_method": false}, "notes_on_the_results": {"notes": ["The remaining notes are on the crystal's structure and ground state.", "The lowest calculated mixture of competing phases rests on the fitted energy of Co, with which that metal's compounds are usually off by 0.1 eV for each of its atoms, and seldom by over 0.3. Alloys and other metal-rich compounds of Co are left out in r²SCAN+U, and one of them might lower the mixture.", "The magnetic order is undecided, since the lowest states are too close to rank with confidence."]}, "run_times": {"this_property": ["Our DFT code, r²SCAN+U single point with Bader charges (64 atoms, 96 k-points, spin-polarised): 1.7 min on 16 vCPUs (AMD EPYC)."]}}